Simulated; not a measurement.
{"formula": "Ga7Al3", "space_group": "P-1", "property": "plasma frequency and Fermi velocity", "method": {"name": "r²SCAN", "program": "The DFT code and BoltzTraP2 26.3.1", "known_error": "In our tests on 28 metals, its plasma frequencies missed the measured ones by 13% in the median and were mostly too high, most of all in the magnets Fe and FeSn, at 1.7 and 2.6 times the measured."}, "notes": ["BoltzTraP2 interpolated the bands from 14301 irreducible k-points. The sums over the Fermi surface are at 300 K, without spin–orbit coupling. The plasma frequency is Drude's, unscreened. All electrons are taken to have one mean free path λ, which isn't calculated. Correlations that make electrons heavier are left out.", "The remaining notes are on the crystal's structure and ground state.", "The crystal's structure is within 0.1 Å of space group C2/m."], "caution": "The crystal's structure or ground state is in some doubt; see the notes after the results.", "structure": {"cell": {"a": 2.887, "b": 5.496, "c": 11.792, "alpha": 107.25, "beta": 83.44, "gamma": 89.73}, "sites": [["Ga", "1a", 0, 0, 0], ["Ga", "2i", 0.2945, 0.5765, 0.4144], ["Ga", "2i", 0.1191, 0.1023, 0.7931], ["Ga", "2i", 0.5743, 0.608, 0.8194], ["Al", "1c", 0, 0.5, 0], ["Al", "2i", 0.2891, 0.0678, 0.408]], "relaxed_in": "r²SCAN", "starting_structure": "a calculated one from the Alexandria database"}, "values": {"plasma_frequency_eV": 7.62, "rms_fermi_velocity_1e5_m_per_s": 11.1, "resistivity_times_mean_free_path_1e-16_ohm_m2": 10.1, "lowest_plasma_frequency_eV": 7.35, "highest_plasma_frequency_eV": 7.93, "resistivity_times_mean_free_path_along_best_axis_1e-16_ohm_m2": 9.49, "resistivity_times_mean_free_path_along_worst_axis_1e-16_ohm_m2": 10.7}, "ground_state": {"method": "r²SCAN", "program": "dft", "energy_above_hull_meV_per_atom": 102, "magnetic_order": "none"}, "notes_on_the_results": {"notes": ["The plasma frequency is 7.93 eV at 17° from b, 7.56 at 36° from the normal to the bc plane and 7.35 at 20° from [111], with a root mean square of 7.62. On their own k-mesh, these sums have 0.32 states per eV and atom at the Fermi level.", "The resistivity times λ is 9.49 × 10⁻¹⁶ Ω m² at 18° from b, 10.1 at 34° from the normal to the bc plane and 10.7 at 18° from [111], with a harmonic mean of 10.1.", "The remaining notes are on the crystal's structure and ground state.", "The crystal's relaxation moved far from the starting structure."]}, "run_times": {"this_property": ["r²SCAN single point with band energies, 17 runs (10 atoms, 252 k-points): from 11 s (bands at 226 k-points) to 40 s (bands at 2,043 k-points) on 16 vCPUs, summing to 7.2 min.", "BoltzTraP2, band interpolation and Boltzmann transport, 3 runs (10 atoms, 10 bands): from 21 s (1,667 irreducible k-points) to 23 s (602 irreducible k-points) on 4 vCPUs (AMD EPYC), summing to 67 s.", "BoltzTraP2, band interpolation and Boltzmann transport, 2 runs (10 atoms, 10 bands): 63 s (4,804 irreducible k-points) and 10 min (14,301 irreducible k-points) on 32 vCPUs.", "Together these used 8.0 vCPU-hours."]}}